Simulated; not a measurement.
{"material": "amorphous SiO₂/largely crystalline HfO₂ with an oxide layer of 75% Eu and 25% La", "family": "dipole layers between amorphous silica and largely crystalline hafnia", "design": {"dopant": "Eu", "codopant": "La", "share": 25}, "added_cations_1e14_per_cm2": {"Eu": 5.44, "La": 1.81}, "method": "Learned potentials made this structure. NEP89 quenched the two films, and PET-MAD relaxed them, and then, with every mass set to 25 u, melted the middle of the stack at 5000 K, held it at 3200 K for 4.5 ps, cooled it to 1400 K in 9 ps and then to 100 K, and relaxed it. r²SCAN in VASP at 420 eV (PAW, Γ point, dipole correction) then relaxed it for up to 12 steps, towards 0.12 eV/Å. Atoms tagged 0 stayed where the potentials put them, and those tagged 2 moved as one body. A threshold shift is the vacuum step of a blank, which is the same stack with a layer of HfO₂, less this stack's. The learned potential is poor for open 4f shells, so it melted Y in place of Eu, and only the DFT relaxation tells the two apart. There Eu is trivalent, with its 4f electrons held in the core, so their levels are left out of the gap. Our DFT code has no PAW file of Eu, Gd or Yb with 4f in the core, so VASP calculated these cells. The undoped ones are our DFT code's.", "check_against_measurements": "This method missed its check: for six elements, differences between mean shifts were 0.32 V off, where 0.25 was allowed and predicting no change gives 0.44. That supports a large change's direction, and not its size. The other quantities are unchecked. No measured shift was compared for Eu.", "limits": "There is no silicon channel, gate metal or fixed charge, and the layer was put at the interface by hand. The potentials have no explicit long-range electrostatics. PET-MAD's energies favour large dipoles more than r²SCAN's do, so it probably exaggerates differences between layers. The slab's free faces can set its gap. The melt's height is fixed by an assumed volume for each oxide, which the added thickness mostly repeats.", "note": "This is one small glass. Its step scatters from glass to glass by 0.6 to 1.2 V, depending on the layer, so only the mean of many is a prediction. A state's shares are of its weight inside VASP's PAW spheres, and another division would give other shares.", "zero_of_the_shifts": "The blank only adds HfO₂ to HfO₂, which should shift nothing, yet its vacuum step lies 0.26 ± 0.05 V from that of the stack with no layer, for an unknown cause. So the zero of these shifts is unsure by about that much, and those from the blank were mostly more negative than the measured ones.", "threshold_shift_of_all_cells_V": {"mean": -0.453, "standard_error": 0.068, "cells": 128, "mean_from_the_stack_with_no_layer": -0.188}, "r2SCAN": {"vacuum_step_hafnia_less_silica_eV": -0.63, "slab_gap_eV": 3.991, "highest_filled_state_shares": {"O": 0.82, "Si": 0.0, "Hf": 0.0, "La": 0.0, "Eu": 0.17}, "lowest_empty_state_shares": {"O": 0.14, "Si": 0.0, "Hf": 0.86, "La": 0.0, "Eu": 0.0}, "threshold_shift_V": -1.01, "largest_force_left_eV_per_angstrom": 0.436, "dopants": {"Eu": {"effective_coordination_number": 5.41, "oxygen_bond_angstrom": 2.318, "share_of_its_oxygens_on_Si": 0.46, "share_of_its_oxygens_on_Hf": 0.46}, "La": {"effective_coordination_number": 4.64, "oxygen_bond_angstrom": 2.374, "share_of_its_oxygens_on_Si": 0.4, "share_of_its_oxygens_on_Hf": 0.4}}, "Si_O_Si_bridges": 43, "oxygens_on_one_Si": 10, "O_O_bonds": 0}, "HSE06_on_that_structure": {"slab_gap_eV": 5.09}, "structure_from_the_learned_potentials": {"cell_angstrom": [10.5, 10.5, 29.0], "elements": "O O Si O Si O Si O O O O Si O Si O O Si O O O O O O Si O O O O Si O O O Si Si Si O O Si O O Si O Si O O Si Si O O Si O Si Si O Si Si O O O O O O O O O O O Si O O Si Si O O Hf Hf O O O Hf Hf O O O O Hf Hf O Hf O Hf Hf O O O O O O O Hf Hf O O O O O O O O O Hf Hf O O O Hf Hf O O Hf O Hf O O O O Hf O Hf Hf O Hf Hf O O O O O Hf O Hf O O O O O La O O O O O Eu O O Eu O Eu Eu Eu O Eu La O", "tags": "00001100111011010101000000110000100001011011001110101111010001100100101011122122111212212221211121221111211112211212122221222111222112221212122111111111111111111111", "positions_angstrom": [[2.664, 7.051, 7.379], [5.564, 3.476, 7.85], [6.219, 0.589, 6.88], [2.446, 10.055, 8.79], [5.348, 2.694, 11.292], [7.169, 9.984, 10.023], [6.163, 3.412, 6.35], [1.375, 8.033, 5.346], [0.142, 10.146, 12.969], [6.844, 6.502, 9.975], [8.497, 9.005, 11.935], [8.824, 4.387, 7.168], [4.988, 6.174, 12.076], [7.261, 0.782, 17.69], [7.292, 1.156, 7.992], [0.888, 5.379, 11.065], [5.41, 6.345, 5.856], [4.219, 7.061, 9.732], [6.736, 7.254, 5.547], [0.084, 9.774, 10.196], [0.376, 8.959, 7.598], [8.032, 5.595, 7.848], [9.531, 3.603, 8.408], [0.558, 3.048, 8.43], [3.46, 4.846, 8.429], [6.916, 9.828, 6.146], [6.75, 3.235, 11.987], [8.401, 2.002, 13.523], [0.179, 8.973, 5.999], [4.008, 6.889, 5.162], [3.392, 2.081, 8.45], [5.607, 4.732, 5.532], [0.566, 3.762, 11.355], [7.649, 8.38, 6.338], [3.836, 6.4, 8.306], [9.908, 4.815, 6.027], [5.872, 1.86, 5.883], [10.111, 9.326, 11.724], [5.21, 6.528, 7.455], [1.403, 7.643, 9.632], [8.298, 2.607, 12.02], [7.77, 8.082, 7.948], [5.494, 6.913, 10.754], [9.428, 6.789, 9.75], [9.162, 8.438, 5.7], [3.307, 0.58, 7.828], [8.03, 6.794, 8.911], [8.323, 1.69, 10.629], [0.211, 7.772, 11.894], [0.934, 4.253, 5.922], [4.443, 2.356, 12.586], [4.21, 3.451, 8.714], [7.199, 1.039, 9.63], [6.495, 10.389, 12.841], [1.094, 9.15, 9.042], [7.005, 9.543, 11.575], [0.987, 2.714, 5.3], [4.514, 3.7, 10.325], [1.383, 4.032, 7.451], [1.86, 5.415, 5.288], [4.829, 0.07, 7.576], [0.99, 2.998, 9.968], [5.761, 1.572, 10.192], [2.594, 0.757, 6.373], [7.766, 3.491, 6.368], [9.491, 3.667, 11.722], [0.278, 0.039, 5.493], [2.464, 6.873, 5.759], [5.834, 8.392, 11.42], [0.528, 1.597, 7.682], [0.34, 6.832, 10.567], [1.073, 1.298, 6.152], [8.06, 2.178, 17.432], [3.155, 4.255, 15.2], [8.865, 5.354, 19.699], [2.454, 8.772, 23.417], [0.983, 8.775, 22.024], [6.258, 3.381, 15.724], [8.954, 8.783, 21.816], [2.456, 1.77, 23.416], [1.007, 6.719, 18.269], [10.296, 10.497, 20.214], [7.658, 6.97, 16.592], [1.308, 0.023, 23.838], [5.439, 8.576, 14.996], [2.455, 5.268, 23.414], [10.372, 3.521, 22.301], [2.116, 2.229, 19.602], [7.708, 5.273, 23.401], [3.753, 7.021, 23.787], [5.118, 7.022, 22.311], [3.993, 1.66, 19.504], [3.752, 0.021, 23.792], [0.209, 1.571, 17.74], [9.851, 5.578, 17.992], [7.819, 7.261, 19.502], [8.955, 1.772, 21.819], [3.058, 10.255, 18.42], [0.986, 5.271, 22.018], [5.116, 0.022, 22.314], [3.761, 5.336, 19.548], [0.137, 8.706, 18.196], [4.864, 10.476, 20.277], [2.63, 7.227, 19.367], [3.7, 8.776, 21.831], [2.143, 4.915, 18.247], [10.274, 6.982, 20.132], [4.728, 3.542, 20.083], [7.993, 10.107, 18.551], [6.23, 8.773, 22.018], [5.119, 3.521, 22.311], [9.484, 6.078, 15.961], [7.269, 4.784, 18.66], [6.232, 1.77, 22.024], [10.022, 3.671, 20.151], [10.373, 7.022, 22.3], [3.967, 8.789, 19.582], [9.005, 7.025, 23.769], [6.562, 0.02, 23.836], [7.707, 8.774, 23.403], [8.958, 5.274, 21.816], [6.392, 6.813, 18.147], [1.308, 3.522, 23.838], [9.003, 0.025, 23.779], [3.704, 1.769, 21.83], [2.193, 9.493, 15.844], [0.834, 10.243, 17.04], [5.21, 8.471, 18.023], [7.71, 1.771, 23.407], [10.37, 0.025, 22.304], [3.752, 3.518, 23.787], [9.163, 8.851, 19.628], [0.239, 1.885, 19.646], [6.232, 5.273, 22.017], [6.563, 3.526, 23.832], [1.31, 7.02, 23.832], [5.037, 6.909, 20.122], [9.003, 3.524, 23.772], [2.374, 3.422, 16.675], [3.704, 5.268, 21.831], [6.035, 3.435, 17.603], [0.986, 1.773, 22.022], [6.564, 7.024, 23.831], [6.762, 0.246, 16.204], [1.533, 3.215, 12.506], [9.469, 7.436, 14.498], [3.205, 4.903, 13.053], [3.957, 2.721, 17.616], [1.391, 1.978, 15.565], [5.9, 1.436, 18.374], [2.672, 6.957, 13.65], [9.782, 4.259, 15.413], [4.389, 9.917, 16.383], [9.837, 10.253, 15.802], [0.851, 6.855, 16.293], [6.022, 1.808, 14.247], [4.191, 1.058, 15.001], [4.335, 8.317, 13.211], [9.562, 2.166, 15.608], [2.485, 1.226, 13.67], [4.949, 5.344, 17.91], [1.107, 8.342, 14.209], [7.803, 8.961, 14.918], [2.799, 9.72, 13.111]]}, "structure_after_r2SCAN": {"cell_angstrom": [10.5, 10.5, 29.0], "elements": "O O Si O Si O Si O O O O Si O Si O O Si O O O O O O Si O O O O Si O O O Si Si Si O O Si O O Si O Si O O Si Si O O Si O Si Si O Si Si O O O O O O O O O O O Si O O Si Si O O Hf Hf O O O Hf Hf O O O O Hf Hf O Hf O Hf Hf O O O O O O O Hf Hf O O O O O O O O O Hf Hf O O O Hf Hf O O Hf O Hf O O O O Hf O Hf Hf O Hf Hf O O O O O Hf O Hf O O O O O La O O O O O Eu O O Eu O Eu Eu Eu O Eu La O", "tags": "00001100111011010101000000110000100001011011001110101111010001100100101011122122111212212221211121221111211112211212122221222111222112221212122111111111111111111111", "positions_angstrom": [[2.664, 7.051, 7.379], [5.564, 3.476, 7.85], [6.219, 0.589, 6.88], [2.446, 10.055, 8.79], [5.351, 2.716, 11.246], [7.129, 9.971, 9.973], [6.163, 3.412, 6.35], [1.375, 8.033, 5.346], [0.189, 10.282, 12.855], [6.854, 6.44, 9.954], [8.53, 9.088, 11.892], [8.824, 4.387, 7.168], [5.016, 6.099, 12.051], [7.237, 0.809, 17.576], [7.292, 1.156, 7.992], [0.884, 5.416, 11.037], [5.41, 6.345, 5.856], [4.242, 7.059, 9.73], [6.736, 7.254, 5.547], [0.074, 9.823, 10.126], [0.376, 8.959, 7.598], [8.032, 5.595, 7.848], [9.531, 3.603, 8.408], [0.558, 3.048, 8.43], [3.46, 4.846, 8.429], [6.916, 9.828, 6.146], [6.766, 3.238, 11.923], [8.451, 1.996, 13.402], [0.179, 8.973, 5.999], [4.008, 6.889, 5.162], [3.392, 2.081, 8.45], [5.607, 4.732, 5.532], [0.551, 3.806, 11.321], [7.649, 8.38, 6.338], [3.836, 6.4, 8.306], [9.908, 4.815, 6.027], [5.872, 1.86, 5.883], [10.136, 9.415, 11.663], [5.21, 6.528, 7.455], [1.413, 7.66, 9.61], [8.321, 2.626, 11.928], [7.77, 8.082, 7.948], [5.519, 6.858, 10.746], [9.43, 6.812, 9.733], [9.162, 8.438, 5.7], [3.307, 0.58, 7.828], [8.03, 6.791, 8.906], [8.34, 1.682, 10.568], [0.214, 7.848, 11.841], [0.934, 4.253, 5.922], [4.422, 2.395, 12.512], [4.21, 3.451, 8.714], [7.194, 1.03, 9.61], [6.459, 10.398, 12.75], [1.099, 9.163, 9.025], [7.013, 9.535, 11.526], [0.987, 2.714, 5.3], [4.536, 3.739, 10.298], [1.383, 4.032, 7.451], [1.86, 5.415, 5.288], [4.829, 0.07, 7.576], [1.009, 3.018, 9.958], [5.762, 1.588, 10.155], [2.594, 0.757, 6.373], [7.766, 3.491, 6.368], [9.461, 3.734, 11.616], [0.278, 0.039, 5.493], [2.464, 6.873, 5.759], [5.919, 8.317, 11.414], [0.528, 1.597, 7.682], [0.339, 6.868, 10.546], [1.073, 1.298, 6.152], [7.901, 2.306, 17.617], [2.952, 4.067, 15.12], [8.847, 5.383, 19.485], [2.436, 8.795, 23.165], [0.966, 8.798, 21.771], [6.34, 3.483, 15.645], [8.937, 8.806, 21.564], [2.438, 1.793, 23.164], [0.985, 6.762, 18.095], [10.274, 10.491, 20.015], [7.7, 6.926, 16.42], [1.291, 0.046, 23.585], [5.546, 8.625, 14.977], [2.437, 5.291, 23.162], [10.354, 3.544, 22.049], [1.972, 2.142, 19.104], [7.691, 5.296, 23.149], [3.735, 7.044, 23.534], [5.1, 7.045, 22.059], [3.9, 1.645, 19.276], [3.734, 0.044, 23.54], [-0.183, 1.383, 17.616], [9.853, 5.582, 17.806], [7.843, 7.28, 19.268], [8.937, 1.795, 21.567], [3.003, 10.236, 18.28], [0.969, 5.294, 21.766], [5.098, 0.045, 22.061], [3.755, 5.372, 19.327], [0.183, 8.733, 18.023], [4.837, 10.51, 20.053], [2.651, 7.247, 19.123], [3.683, 8.799, 21.579], [2.114, 4.936, 18.118], [10.279, 6.998, 19.915], [4.703, 3.524, 19.837], [7.944, 10.099, 18.391], [6.212, 8.796, 21.765], [5.101, 3.544, 22.058], [9.49, 5.974, 15.786], [7.222, 4.832, 18.518], [6.215, 1.793, 21.772], [10.004, 3.706, 19.928], [10.356, 7.045, 22.047], [3.981, 8.789, 19.402], [8.988, 7.048, 23.517], [6.544, 0.043, 23.583], [7.69, 8.796, 23.15], [8.94, 5.297, 21.564], [6.402, 6.809, 17.953], [1.29, 3.545, 23.585], [8.986, 0.048, 23.527], [3.687, 1.792, 21.578], [2.336, 9.439, 15.72], [0.958, 10.3, 16.839], [5.274, 8.486, 17.897], [7.692, 1.794, 23.155], [10.352, 0.048, 22.052], [3.735, 3.541, 23.534], [9.179, 8.865, 19.392], [0.076, 1.875, 19.43], [6.215, 5.296, 21.764], [6.545, 3.549, 23.58], [1.293, 7.042, 23.58], [5.03, 6.918, 19.921], [8.985, 3.547, 23.52], [2.259, 3.35, 16.692], [3.686, 5.291, 21.578], [6.01, 3.435, 17.505], [0.968, 1.796, 21.77], [6.546, 7.047, 23.578], [7.137, 0.452, 15.944], [1.479, 3.253, 12.493], [9.427, 7.271, 14.292], [3.199, 4.872, 13.052], [3.947, 2.78, 17.462], [1.399, 1.709, 15.746], [5.683, 1.233, 17.977], [2.686, 6.931, 13.594], [9.875, 4.114, 15.384], [4.459, 10.027, 16.332], [10.023, 10.014, 15.565], [0.805, 6.838, 16.119], [6.072, 1.874, 14.137], [4.221, 1.088, 14.871], [4.358, 8.334, 13.187], [9.379, 2.036, 15.586], [2.42, 1.208, 13.596], [4.939, 5.372, 17.709], [1.06, 8.329, 14.164], [7.876, 8.902, 14.793], [2.792, 9.714, 12.938]]}, "run_times": ["melt and quench of 2 cells with the learned potential PET-MAD, 64 runs (164 atoms): 1,841 to 7,386 s each on 4 vCPUs (AMD EPYC, Intel Xeon).", "r²SCAN relaxation in VASP, 128 runs (164 atoms): 1,684 to 7,032 s each on 16 vCPUs (AMD EPYC, Intel Xeon).", "HSE06 single point in VASP, 4 runs (164 atoms): 1,469 to 5,395 s each on 16 vCPUs (AMD EPYC, Intel Xeon)."]}